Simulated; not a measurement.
{"formula": "La2Au4Sn3Ge", "space_group": "P-4m2", "property": "Mössbauer parameters", "of": {"nucleus": "119Sn"}, "method": {"name": "r²SCAN", "program": "dft", "known_error": "In our tests its isomer shifts missed 27 measured ones by 0.12 mm/s on average, and its splittings were typically a quarter off, and too large for tin(II)."}, "notes": ["The parameters are for atoms at rest. Velocities are for the γ ray of 23.87 keV. The splitting has the sign of eQVzz, for the excited level's tabulated quadrupole moment Q of −132 mb (Stone, IAEA, INDC(NDS)-0833, 2021). A site's number counts its element's sites in the structure's order.", "The isomer shift is against CaSnO₃ or SnO₂, from the density at the nucleus by a straight line that is fitted to the measured shifts of 27 sites. How well it ranks similar crystals hasn't been tested.", "Spin–orbit coupling is left out, which can move the gradients at and beside Au and Sn. In our tests it moved some heavy elements' by next to nothing, and Bi's in Bi₂Se₃ by over half."], "structure": {"cell": {"a": 4.681, "c": 10.828}, "sites": [["La", "2g", 0, 0.5, 0.249], ["Au", "1a", 0, 0, 0], ["Au", "1b", 0.5, 0.5, 0], ["Au", "2g", 0, 0.5, 0.6233], ["Sn", "1c", 0.5, 0.5, 0.5], ["Sn", "2g", 0, 0.5, 0.8675], ["Ge", "1d", 0, 0, 0.5]], "relaxed_in": "r²SCAN", "starting_structure": "a calculated one from the Alexandria database"}, "values": {"sites": {"Sn1": {"isomer_shift_mm_per_s": 1.97, "quadrupole_splitting_mm_per_s": 0.92, "Vzz_1e21_V_per_m2": -11.1, "asymmetry": 0, "Vzz_axis": "along c"}, "Sn2": {"isomer_shift_mm_per_s": 1.72, "quadrupole_splitting_mm_per_s": -0.09, "Vzz_1e21_V_per_m2": 1.04, "asymmetry": 0.13, "Vzz_axis": "along c (towards a neighbouring Au)"}}, "mean_isomer_shift_mm_per_s": 1.8}, "ground_state": {"method": "r²SCAN", "program": "dft", "energy_above_hull_meV_per_atom": 20, "magnetic_order": "none"}, "notes_on_the_results": {"notes": ["At Sn2, a coarser mesh of k-points changes the quadrupole splitting by 0.02 mm/s.", "By Löwdin's projections, Sn1's valence shell holds 1.51 s and 2.89 p electrons, of which the p orbital along the axis of Vzz holds 1.09 electrons, and the two across it 0.90 each on average; Sn2's valence shell holds 1.49 s and 3.14 p electrons, of which the p orbital along the axis of Vzz holds 1.03 electrons, and the two across it 1.06 each on average. These counts move charge from anions to cations, so they compare only between sites with like neighbours, and to about 0.03 electron. In our tests an imbalance of under 0.2 electron followed the gradient poorly. In a few test crystals an s electron was worth about +3.6 mm/s of shift, and a p electron −0.4."]}, "run_times": {"this_property": ["r²SCAN single point with electric field gradients (10 atoms, 1,620 k-points): 31 s on 16 vCPUs (AMD EPYC).", "r²SCAN single point with electric field gradients (10 atoms, 768 k-points): 57 s on 4 vCPUs (AMD EPYC).", "r²SCAN single point (10 atoms, 384 k-points): 44 s on 4 vCPUs (AMD EPYC).", "Together these used 15 vCPU-minutes."]}}